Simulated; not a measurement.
{"formula": "CsGaSiO4", "space_group": "P6_3", "property": "band gap", "method": {"name": "HSE06, without phonons or spin–orbit coupling, but for the values that name the coupling", "program": "dft"}, "notes": ["HSE06's band edges were sought on its k-mesh, at points where the ground state's bands lie at or near their edges, and where its own levels pointed to a narrower gap. So a place that symmetry doesn't fix is usually taken from those bands, and is only rough.", "Coordinates of k are in the reciprocal axes of the conventional cell."], "caution": "The crystal's structure or ground state is in some doubt; see the notes after the results.", "structure": {"cell": {"a": 5.446, "c": 9.009}, "sites": [["Cs", "2a", 0, 0, 0], ["Ga", "2b", "1/3", "2/3", 0.1908], ["Si", "2b", "1/3", "2/3", 0.8078], ["O", "2b", "1/3", "2/3", 0.9878], ["O", "6c", 0.0224, 0.5977, 0.7497]], "relaxed_in": "r²SCAN", "starting_structure": "a calculated one, made by putting other elements into a structure from the Materials Project or the Crystallography Open Database and relaxing it with the learned potential PET-OMat"}, "values": {"band_gap_eV": 6.02, "gap_type": "indirect", "valence_top_at": "near k = (0, 0, 0.2)", "conduction_bottom_at": "Γ", "least_direct_gap_eV": 6.05, "least_direct_gap_at": "near k = (0, 0, 0.04)", "band_gap_with_spin_orbit_eV": 6.02}, "ground_state": {"method": "r²SCAN", "program": "dft", "energy_above_hull_meV_per_atom": 27, "band_gap_eV": 4.87, "magnetic_order": "none"}, "notes_on_the_results": {"notes": ["At their nearest, the two edges' k-points lie 0.14 Å⁻¹ apart.", "Spin–orbit coupling doesn't change the gap in r²SCAN on this structure, and so is taken not to change HSE06's.", "The remaining notes are on the crystal's structure and ground state.", "The crystal lies 27 meV per atom above another structure of this formula, one built by analogy with a form of CsAlSiO₄, in space group Pna2_1."], "on_the_method": {"known_error": "In our tests on 19 crystals other than halides to which it gave over 6 eV, HSE06 missed the measured gap, mostly an edge of absorption, by 0.65 eV on average, and was usually too narrow."}}, "run_times": {"this_property": ["HSE06 single point with band energies (14 atoms, 32 k-points, bands at 4 k-points): 20 s on 16 vCPUs (Intel Xeon).", "r²SCAN+SOC single point with band energies (14 atoms, 75 k-points, with a search for the band edges over many further k-points): 35 s on 16 vCPUs (Intel Xeon).", "Together these used 15 vCPU-minutes.", "Of these, the runs added for a study of the band edges with spin–orbit coupling (methods run: r²SCAN+SOC) used 9.3 vCPU-minutes.", "A calculation may also rest on runs that weren't added for it."]}}